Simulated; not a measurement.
{"formula": "ZrTi5Zn6", "space_group": "Immm", "property": "electric field gradients and quadrupole couplings", "method": {"name": "r²SCAN", "program": "dft", "known_error": "In our tests on 74 crystals, none a known magnet or with a U, 83 quadrupole couplings lay typically 10% from the measured ones, but small ones can be far off, and in four salts with nearly degenerate d orbitals Fe's Mössbauer splittings were mostly 1.6 to 3 times too large."}, "notes": ["The gradients are for atoms at rest. Vzz is the tensor's principal value of largest size. A coupling is the size of eQVzz/h, for the isotope's tabulated quadrupole moment Q (Stone, IAEA, INDC(NDS)-0833, 2021). A site's number counts its element's sites in the structure's order.", "The gradients are those of the magnetic state, whose order, uneven filling of the orbitals or slight distortion can give a site a gradient or an asymmetry that the structure's symmetry forbids. Where it makes a site's atoms differ, the largest is given. An NQR line leaves out the hyperfine field of that order, which would split it."], "caution": "Some of these results are doubtful; see the notes after them.", "values": {"sites": {"Zr": {"Vzz_1e21_V_per_m2": -1.61, "asymmetry": 0.59, "isotope": "91Zr", "quadrupole_coupling_size_MHz": 6.84, "highest_NQR_line_MHz": 1.94}, "Ti1": {"Vzz_1e21_V_per_m2": -0.72, "asymmetry": 0.38, "isotope": "49Ti", "quadrupole_coupling_size_MHz": 4.3, "highest_NQR_line_MHz": 0.908}, "Ti2": {"Vzz_1e21_V_per_m2": 0.91, "asymmetry": 0.31, "isotope": "49Ti", "quadrupole_coupling_size_MHz": 5.45, "highest_NQR_line_MHz": 1.16}, "Ti3": {"Vzz_1e21_V_per_m2": 0.51, "asymmetry": 0.33, "isotope": "49Ti", "quadrupole_coupling_size_MHz": 3.03, "highest_NQR_line_MHz": 0.641}, "Zn1": {"Vzz_1e21_V_per_m2": -0.45, "asymmetry": 0.87, "Vzz_axis": "along b (towards a neighbouring Zn)", "isotope": "67Zn", "quadrupole_coupling_size_MHz": 1.33, "highest_NQR_line_MHz": 0.359}, "Zn2": {"Vzz_1e21_V_per_m2": -0.16, "asymmetry": 0.21, "Vzz_axis": "at 79° to its shortest bond (to Ti)", "isotope": "67Zn", "quadrupole_coupling_size_MHz": 0.463, "highest_NQR_line_MHz": 0.138}}}, "structure": {"cell": {"a": 4.466, "b": 6.358, "c": 13.355}, "sites": [["Zr", "2a", 0, 0, 0], ["Ti", "2d", 0.5, 0, 0.5], ["Ti", "4i", 0, 0, 0.3289], ["Ti", "4j", 0.5, 0, 0.1611], ["Zn", "4h", 0, 0.2268, 0.5], ["Zn", "8l", 0, 0.2616, 0.1708]], "relaxed_in": "r²SCAN", "starting_structure": "a calculated one from the Alexandria database"}, "ground_state": {"method": "r²SCAN", "program": "dft", "energy_above_hull_meV_per_atom": 38, "magnetic_order": "antiferromagnetic"}, "notes_on_the_results": {"notes": ["At Zn2, a coarser mesh of k-points changes the gradient by 6%.", "At Zr, Ti1, Ti2 and Ti3, a coarser mesh of k-points may change the gradient by up to a quarter, or by 0.04 × 10²¹ V/m² where it is small.", "Where the asymmetry is near 1, Vzz's sign and axis say little.", "The remaining notes are on the crystal's structure and ground state.", "Only some starts reach its moments, and DFT often gives such a metal moments that the real one lacks, so this one's may not be real."]}, "run_times": {"this_property": ["r²SCAN single point with electric field gradients, 2 runs (12 atoms, spin-polarised): 94 s (480 k-points) and 3.0 min (960 k-points) on 16 vCPUs (AMD EPYC)."]}}